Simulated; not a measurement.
{"formula": "Sr2MgSb2", "space_group": "Cmc2_1", "property": "point defect", "of": {"defect": "Ni on Mg's site"}, "method": {"name": "HSE06 supercell at one k-point, with the atoms held where r²SCAN+rVV10 left them after a search in PBEsol, and corrected for its size", "program": "VASP 6.6.1, with our DFT code for the band gap and the permittivities, and pydefect 0.10.1 for the correction", "known_error": "Twelve levels of V to Ni in five semiconductors, none an oxide or halide, lay 0.2 eV too near the valence band on average and up to 0.75."}, "notes": ["Charges from +4 to −2 were calculated, in a supercell of 50 atoms whose images lie 12.2 Å apart. There, at one mean-value k-point, away from Γ, VASP relaxed 34 defect structures with PBEsol, and then, with r²SCAN+rVV10, the best at each charge that the defect held. A relaxation stops, often at its first step in the second functional, once it is predicted to gain under 4 meV more in the first or 8 meV in the second, and that gain is counted. One that runs out of steps may have up to 50 meV left. The size correction (after Kumagai and Oba) uses a static permittivity of 13.9 to 14.4 by axis.", "Where Ni has a partly filled d or f shell, its levels are less sure, since its structures and spins come from semilocal functionals, and a hybrid too can misplace such a shell.", "An electron that might trap itself beside it wasn't sought. Only the nearest neighbours are listed, so longer bonds may be left out.", "The remaining notes are on the crystal's structure and ground state.", "Without spin–orbit coupling, a narrow gap in r²SCAN+rVV10 of a compound of Sb, Te, Hg or Tl can be too wide as well as too narrow.", "With spin–orbit coupling a gap in r²SCAN+rVV10 is usually too narrow, so it needn't be nearer the real one than the gap without."], "structure": {"cell": {"a": 4.766, "b": 17.834, "c": 7.938}, "sites": [["Sr", "4a", 0, 0.0293, 0], ["Sr", "4a", 0, 0.2027, 0.3264], ["Mg", "4a", 0, 0.4051, 0.1545], ["Sb", "4a", 0, 0.1713, 0.7423], ["Sb", "4a", 0, 0.4364, 0.7891]], "relaxed_in": "r²SCAN+rVV10", "starting_structure": "a calculated one, made by putting other elements into a structure from the Materials Project or the Crystallography Open Database and relaxing it with the learned potential PET-OMat"}, "values": {"host_band_gap_eV": 1.36, "stable_charges": [0, -1], "transition_levels": [{"charges": "0/-1", "above_valence_band_eV": 0.54, "below_conduction_band_eV": 0.82}]}, "ground_state": {"method": "r²SCAN+rVV10", "program": "our DFT code", "energy_above_hull_meV_per_atom": 0, "magnetic_order": "none"}, "notes_on_the_results": {"notes": ["VASP then ran HSE06 on five of the defect's structures and on the perfect cell, with the atoms held. Those are the states that were stable in r²SCAN or might become so, with any other spin that lay lowest in PBEsol but that neither of the two could hold, and the hybrid hasn't tested any other charge. The valence-band top is the perfect cell's highest level, moved by r²SCAN's step from its k-point to the true top, and the gap of 1.4 eV is HSE06's by our DFT code. These values leave out spin–orbit coupling, which narrows the ground state's gap by 0.16 eV.", "As the Fermi level rises through the gap, the defect's charge goes from 0 to −1. (0/−1) lies 0.54 eV above the valence-band top and 0.82 eV below the conduction-band bottom. No positive state was found to be stable in the gap (though the crossing (+1/0) lies only 0.24 eV inside the valence band).", "Counting from the valence-band top, the study from r²SCAN+rVV10's energies, in the same gap, has (0/−1) at 0.74 eV.", "At a charge of 0, with two unpaired electrons and 86% of the atoms' spin on one Ni, it has 4 Sb at 2.68 to 2.82 Å, where Mg had 4 Sb at 2.83 to 3.02 Å. At a charge of −1, with one unpaired electron and 98% of the atoms' spin on one Ni, it has 4 Sb at 2.72 to 2.84 Å and 2 Sr at 3.22 Å, where Mg had 4 Sb at 2.83 to 3.02 Å."]}, "run_times": {"this_property": ["Our DFT code, r²SCAN single point, 2 runs (10 atoms): 13 s (36 k-points) and 25 s (144 k-points) on 4 vCPUs (AMD EPYC).", "Our DFT code, r²SCAN single point with band energies, 3 runs (10 atoms, 36 k-points): from 17 s (bands at 11 k-points) to 43 s (bands at 62 k-points) on 4 vCPUs (AMD EPYC), summing to 80 s.", "Our DFT code, HSE06 single point with band energies (10 atoms, 48 k-points, bands at 2 k-points): 97 s on 16 vCPUs (Intel Xeon).", "Our DFT code, r²SCAN single point with band energies (10 atoms, 72 k-points, bands at 4 k-points): 14 s on 4 vCPUs (Intel Xeon).", "Our DFT code, r²SCAN DFPT Γ-point phonons, permittivity and Born charges with their ground state (10 atoms, 80 k-points, 270-point k-mesh for the density and further k-points of its own for the field's response): 3.3 min on 16 vCPUs (Intel Xeon).", "pydefect, finite-size charge corrections, 46 runs: 2 to 4 s each on 4 vCPUs, summing to 2.1 min.", "Its runs, timed or not, include those on the perfect crystal, and the semilocal search for the defect's structures."]}}